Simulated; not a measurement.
{"formula": "GaTaO4", "space_group": "C2/m", "property": "elastic stiffness", "method": {"name": "r²SCAN, from the stresses under strains of about 1% with the atoms relaxed, at 0 K", "program": "dft", "known_error": "In our tests of r²SCAN on semiconductors and insulators without moments, the bulk modulus was typically 6% from the measured one (167 crystals), and the shear modulus 4%, mostly too high (57)."}, "notes": ["The constants are the independent ones, in Voigt's notation, with x along a and y in the plane of a and b.", "The first three moduli are a polycrystal's, as Hill's means of Reuss's and Voigt's bounds, and they give the sound speeds and the Debye temperature. The hydrostatic bulk modulus is a single crystal's, in the limit of zero pressure. The minimum conductivity is Cahill's estimate of what vibrations alone would carry in the same solid fully disordered, at high temperature, and isn't the crystal's.", "An elastically stable crystal can still have unstable vibrations.", "The values leave out spin–orbit coupling.", "The remaining notes are on the crystal's structure and ground state.", "In a wide-gap oxide of Ti, V, Nb, Ta, Mo or W, the gap in r²SCAN is typically 0 to 15% below the measured edge of absorption, by our tests."], "caution": "The crystal's structure or ground state is in some doubt; see the notes after the results.", "values": {"bulk_modulus_GPa": 188, "shear_modulus_GPa": 59.0, "young_modulus_GPa": 160, "poisson_ratio": 0.36, "elastically_stable": true, "elastic_constants_GPa": {"C11": 259, "C12": 145, "C13": 135, "C22": 294, "C23": 139, "C33": 307, "C44": 58.8, "C55": 52.6, "C66": 47.8, "C15": 9.5, "C25": -9.8, "C35": -6.8, "C46": -13.0}, "density_g_per_cm3": 6.98, "hydrostatic_bulk_modulus_GPa": 188, "bulk_modulus_bounds_GPa": [188, 189], "shear_modulus_bounds_GPa": [56.7, 61.2], "universal_anisotropy_index": 0.4, "bulk_over_shear_modulus": 3.19, "young_moduli_along_x_y_z_GPa": [165, 193, 217], "linear_compressibilities_along_x_y_z_per_TPa": [2.12, 1.6, 1.6], "longitudinal_sound_speed_km_per_s": 6.19, "transverse_sound_speed_km_per_s": 2.91, "mean_sound_speed_km_per_s": 3.27, "debye_temperature_K": 420, "minimum_lattice_thermal_conductivity_W_per_m_K": 1.2}, "structure": {"cell": {"a": 12.487, "b": 3.753, "c": 6.683, "beta": 106.94}, "sites": [["Ga", "4i", 0.0938, 0, 0.1951], ["Ta", "4i", 0.1911, 0, 0.769], ["O", "4i", 0.0647, 0, 0.8818], ["O", "4i", 0.1259, 0, 0.4925], ["O", "4i", 0.2722, 0, 0.1543], ["O", "4i", 0.3556, 0, 0.7932]], "relaxed_in": "r²SCAN", "starting_structure": "a calculated one from the Alexandria database"}, "ground_state": {"method": "r²SCAN", "program": "dft", "energy_above_hull_meV_per_atom": 58, "magnetic_order": "none"}, "notes_on_the_results": {"notes": ["The remaining notes are on the crystal's structure and ground state.", "The crystal lies 58 meV per atom above another structure of this formula, one built by analogy with a form of InTaO₄, in space group P2/c."]}, "run_times": {"this_property": ["r²SCAN relaxation in a fixed cell for the elastic constants, 9 runs (12 atoms, 135 k-points): from 9 s (4 steps) to 29 s (6 steps) on 16 vCPUs (AMD EPYC), summing to 2.2 min."]}}